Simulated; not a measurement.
{"formula": "Li2ZnSn", "space_group": "Fm-3m", "property": "Seebeck coefficient against doping and temperature", "of": {"carriers": "holes"}, "method": {"name": "Boltzmann equation at a constant relaxation time, on r²SCAN's bands with spin–orbit coupling", "program": "The DFT code and BoltzTraP2 26.3.1", "known_error": "In our tests on six undoped semimetals at 300 K, it had the wrong sign in four, and missed the measured coefficients by 9 to 177 μV/K. In later tests with the DFT code on ScAs and WSi₂, whose bands overlap by over 1 eV, it had the right signs, and missed their small coefficients by up to 7 μV/K. Our only test on a doped crystal whose bands overlap by over 0.1 eV in r²SCAN was Cu₃SbSe₄, which is really a semiconductor, and there it missed measured coefficients by up to 340 μV/K."}, "notes": ["Each mass is that of one parabolic band with as many holes and the same conductivity or Seebeck coefficient. Those are of the holes alone, and count the undoped crystal's own among them.", "While one sign of carrier conducts, the coefficient depends on how the relaxation time changes with energy, and not on its length. The second set of values has scattering in proportion to the density of states, which in doped crystals missed measurements by more, nearly always falling short, and sometimes had the wrong sign. Among undoped semimetals it had the measured sign in CoSi, NbP, NbAs, TaAs and ScAs, but on r²SCAN's bands not in Fe₂VAl.", "Doping only moves the Fermi level in the static crystal's bands, which is crude at 10²¹ per cm³. Phonon drag and polarons are left out, and whether the crystal can be so doped or so heated isn't calculated.", "The remaining notes are on the crystal's structure and ground state.", "A real form can lie above another if it is made at high pressure or temperature. DFT can also misrank two forms, as r²SCAN puts rutile above anatase, and hcp Co above bcc."], "caution": "Some of these results are doubtful; see the notes after them.", "values": {"net_doping_per_cm3": [1e+18, 1e+19, 1e+20, 1e+21], "seebeck_coefficient_microvolt_per_K": {"300 K": [2, 2, 3, 3], "600 K": [5, 5, 5, 5], "900 K": [7, 7, 7, 7]}, "seebeck_coefficient_with_scattering_by_density_of_states_microvolt_per_K": {"300 K": [-2, -2, -2, 0], "600 K": [1, 1, 1, 1], "900 K": [4, 4, 4, 3]}, "conductivity_over_relaxation_time_1e18_per_ohm_m_s": {"300 K": [960, 960, 960, 990], "600 K": [970, 970, 970, 990], "900 K": [970, 970, 970, 990]}, "undoped_seebeck_coefficient_microvolt_per_K": {"300 K": 2, "600 K": 5, "900 K": 7}, "undoped_seebeck_coefficient_with_scattering_by_density_of_states_microvolt_per_K": {"300 K": -2, "600 K": 1, "900 K": 4}, "undoped_conductivity_over_relaxation_time_1e18_per_ohm_m_s": {"300 K": 960, "600 K": 970, "900 K": 970}, "undoped_carriers_of_each_sign_per_cm3": {"300 K": 5.6e+21, "600 K": 5.7e+21, "900 K": 5.7e+21}, "fermi_level_below_the_valence_band_top_eV": {"300 K": [0.8, 0.8, 0.81, 0.87], "600 K": [0.8, 0.8, 0.81, 0.86], "900 K": [0.8, 0.8, 0.81, 0.86]}, "conductivity_mass_in_electron_masses": {"300 K": [0.36, 0.36, 0.36, 0.36], "600 K": [0.36, 0.36, 0.36, 0.36], "900 K": [0.36, 0.36, 0.36, 0.37]}, "seebeck_mass_in_electron_masses": {"300 K": [1.2, 1.2, 1.2, 1.3], "600 K": [1.2, 1.2, 1.2, 1.2], "900 K": [1.1, 1.1, 1.1, 1.2]}, "highest_power_factor_over_relaxation_time_1e10_W_per_m_K2_s": {"300 K": 1.1, "600 K": 3.0, "900 K": 5.3}, "doping_at_that_power_factor_per_cm3": {"300 K": 1e+21, "600 K": 1e+21, "900 K": 1e+21}, "seebeck_coefficient_at_that_power_factor_microvolt_per_K": {"300 K": 3, "600 K": 5, "900 K": 7}, "overlap_of_these_bands_eV": 3.14}, "structure": {"cell": {"a": 6.444}, "sites": [["Li", "8c", 0.25, 0.25, 0.25], ["Zn", "4a", 0, 0, 0], ["Sn", "4b", 0.5, 0.5, 0.5]], "relaxed_in": "r²SCAN", "starting_structure": "a calculated one from the Materials Project"}, "ground_state": {"method": "r²SCAN", "program": "dft", "energy_above_hull_meV_per_atom": 112, "magnetic_order": "none"}, "notes_on_the_results": {"notes": ["The undoped crystal's own electrons and holes change the coefficient by 10 μV/K or more up to 10²¹ per cm³ at 300 K, up to 10²¹ at 600 K and up to 10²¹ at 900 K, and the second set's often at heavier doping and lower temperature too. Those values hang on the overlap, and on giving electrons and holes the same relaxation time. r²SCAN can close a real gap. HSE06 gives these bands no gap.", "The bands have an overlap of 3.14 eV, against an overlap of 3.24 eV without spin–orbit coupling. A narrow gap or an overlap can change much with the method, and these results with it.", "Within 0.3 eV of their top, the valence bands have maxima at a point near k = (0.28, 0.28, 0.01) (12 valleys) and at Γ (one valley, 0.18 eV lower). Here k is in the reciprocal axes of the conventional cell. Valleys with a barrier of under 15 meV between them count as one.", "BoltzTraP2 interpolated the bands from 641 k-points that symmetry leaves distinct, and misses further points in and around the overlap by about 3 meV.", "If the real crystal has a gap, even HSE06 may leave it too narrow or closed, since the structure was relaxed without one, which can move the bonds that set it.", "The undoped values hang on the overlap, and the coefficient above all on the assumption that electrons and holes have the same relaxation time. At 300 K the two sets disagree even in its sign, so the bands alone don't settle it.", "The highest power factor is sought among the dopings of 10¹⁷ to 10²¹ per cm³ that give the coefficient the carriers' own sign, and leave the Fermi level within 0.5 eV of the overlap. At 300, 600 and 900 K it is still rising at one of those limits. At 300, 600 and 900 K its coefficient is under 100 μV/K in size, so the carriers' own conduction of heat would leave a poor thermoelectric.", "The remaining notes are on the crystal's structure and ground state.", "Another structure of this formula, one from the Materials Project in space group F-43m, lies 101 meV per atom below the crystal."]}, "run_times": {"this_property": ["r²SCAN+SOC single point with band energies (4 atoms, 9×9×9 k-mesh, bands at 29 k-points): 9 s on 4 vCPUs (Intel Xeon).", "r²SCAN+SOC single point with band energies, 3 runs (4 atoms, 9×9×9 k-mesh): from 3 s (bands at 152 k-points) to 11 s (bands at 246 k-points) on 16 vCPUs, summing to 24 s.", "BoltzTraP2, band interpolation and Boltzmann transport (4 atoms, 5 bands, 641 irreducible k-points): 32 s on 4 vCPUs (AMD EPYC).", "BoltzTraP2, band interpolation and search for valleys (4 atoms, 5 bands, 641 irreducible k-points): 26 s on 4 vCPUs (AMD EPYC).", "Together these used 11 vCPU-minutes."]}}